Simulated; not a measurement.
{"formula": "Na3La2ScSe6", "space_group": "C2/m", "property": "effective masses", "method": {"name": "r²SCAN+rVV10 without spin–orbit coupling or phonons, as the bare bands' conductivity masses, averaged over each edge's carriers at 300 K", "program": "The DFT code and BoltzTraP2 26.3.1", "known_error": "In our tests against HSE06 with spin–orbit coupling, r²SCAN's mean masses were 8% off for the electrons of 12 semiconductors and 13% off for the holes of nine, which were mostly too light."}, "notes": ["A carrier's mass is the harmonic mean over directions.", "The distance to the next band is the least at one k-point, among the states within 0.1 eV of the edge.", "Coordinates of k are in the reciprocal axes of the conventional cell.", "The remaining notes are on the crystal's structure and ground state.", "The gap in r²SCAN+rVV10 is typically 20 to 30% too narrow, by our tests."], "values": {"electron_mass_mₑ": 0.71, "electron_masses_by_direction_mₑ": {"along b": 0.59, "at 9° from [101]": 0.66, "at 9° from [10−1]": 1.0}, "electron_density_of_states_mass_mₑ": 1.1, "effective_density_of_conduction_states_at_300_K_per_cm3": 2.9e+19, "conduction_bottom_at": "zone-boundary point k = (0, 1, 0)", "distance_to_the_next_conduction_band_eV": 0.23, "hole_mass_mₑ": 1.4, "hole_masses_by_direction_mₑ": {"at 5° from the normal to the ab plane": 1.0, "along b": 1.6, "at 5° from a": 1.7}, "hole_density_of_states_mass_mₑ": 4.0, "effective_density_of_valence_states_at_300_K_per_cm3": 2e+20, "valence_top_at": "Γ", "distance_to_the_next_valence_band_eV": 0.0}, "structure": {"cell": {"a": 7.294, "b": 12.64, "c": 7.268, "beta": 109.67}, "sites": [["Na", "2a", 0, 0, 0], ["Na", "4g", 0, 0.332, 0], ["La", "4h", 0, 0.1665, 0.5], ["Sc", "2d", 0, 0.5, 0.5], ["Se", "4i", 0.2685, 0, 0.7321], ["Se", "8j", 0.2338, 0.3447, 0.7356]], "relaxed_in": "r²SCAN+rVV10", "starting_structure": "a calculated one from the Alexandria database"}, "ground_state": {"method": "r²SCAN+rVV10", "program": "dft", "energy_above_hull_meV_per_atom": 24, "magnetic_order": "none"}, "notes_on_the_results": {"notes": ["Two bands meet at the valence top, to within 5 meV."]}, "run_times": {"this_property": ["r²SCAN+rVV10 single point with band energies, 6 runs (12 atoms, 36 k-points): from 12 s (bands at 63 k-points) to 39 s (bands at 262 k-points) on 16 vCPUs (Intel Xeon), summing to 2.7 min.", "r²SCAN+rVV10 single point with band energies (12 atoms, 36 k-points, bands at 1 k-point): 11 s on 4 vCPUs (Intel Xeon).", "BoltzTraP2, band interpolation and Boltzmann transport (12 atoms, 7 bands, 701 irreducible k-points): 28 s on 4 vCPUs (AMD EPYC).", "Together these used 46 vCPU-minutes."]}}